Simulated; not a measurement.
{"title": "A matched pair for the selective deposition of HfO₂: HfCl₄, with BuPO₃H₂ as the inhibitor, on Pt(111) and on SiO₂", "precursor": "HfCl₄ [hafnium tetrachloride]", "inhibitor": "BuPO₃H₂ [butylphosphonic acid]", "co-reactant": "H₂O [water]", "series": ["Selective deposition: HfCl₄ [hafnium tetrachloride], after BuPO₃H₂ [butylphosphonic acid], on two surfaces. The first is each member in turn, and the second is amorphous SiO₂ with 4.1 OH per nm²", "Selective deposition: HfCl₄ [hafnium tetrachloride], after each inhibitor, on two surfaces. The first is bare Pt(111), and the second is amorphous SiO₂ with 4.1 OH per nm²"], "method": "Plane-wave PAW DFT, on periodic slabs. Learned potentials quenched any glass and proposed the poses and paths, and r²SCAN+rVV10 refined the lowest, so it gives the structures, bond lengths and charges. The other functionals' energies are single points on those structures, with hybrids only where the slab has a gap. A lower pose or path may exist, and only a few sorts of first reaction were searched. On a layer those were up to three sorts at what is left of the surface, and one attack on the inhibitor.", "known_errors": "Such calculations failed our test of whether they predict a measured selectivity. A kinetic rule, which we fixed beforehand, turned their energies into a call of growth on one surface, on the other, or with no selectivity. It was right for 22 of 50 published cases (44%), where always saying “no selectivity” is right for 25. Of the 25 selective cases it got 6 and had 3 backwards, and it called 9 of the other 25 selective. Where all the functionals agreed it was right for 19 of 38. On 24 further cases it got 11, as does that same guess. This tests the slabs, the energies and that rule together, and says nothing of any one energy's accuracy. The simpler comparisons of rates that are given here weren't tested themselves, and neither they nor the methods' agreement should be read as a forecast of whether or where a film grows. Each surface is one small, ideal patch, which is taken to stay as it is. A rate is that of the most reactive site that was found, however scarce, so a face with few such sites can seem as reactive as one with many. Steps, grain boundaries, dirt, later reactions, the precursor's decomposition in the gas and the growth of nuclei are left out, so a ratio of first steps' rates isn't a film's selectivity. This method's transition states missed our check against measurements: r²SCAN+rVV10 put 18 of 19, mostly of small molecules on silicon and metals, lower against the gas than experiments do, and was off by 0.38 eV on average (76% of their mean size, or 3.7 decades in a rate at 250 °C), and rev-vdW-DF2 by 0.30 eV (59%). A second check judged r²SCAN+rVV10's mean errors by pass marks that we fixed beforehand. Its measurements are mostly of small molecules, and its desorptions mostly of weakly bound ones, near 200 K. The 55 free-energy barriers to desorption from metals were 22% off, mostly too high, which passes, but is no better than guessing one value for all (rev-vdW-DF2 was 30% off, mostly too low, and misses). Without Au and Ag r²SCAN+rVV10's error is 32%, which would miss. The 31 on bare oxides and graphite were 18% off, which passes (rev-vdW-DF2 was 29% off, and misses). The 20 prefactors of desorption were 1.5 decades off, mostly too high, which only just passes, but is no better than guessing one value for all. The 16 free-energy barriers to a first reaction on metals were 26% off, mostly too low, which misses (rev-vdW-DF2 was 26% off, mostly too low, and misses). The 14 free-energy barriers to a layer's decomposition on metals were 51% off, mostly too high, which misses, and is no better than guessing one value for all (rev-vdW-DF2 was 50% off, and misses). The worst was four times too high, in a perfect layer that left its fragments no free site, and 3 more layers gave no value. The 10 chances that a precursor reacts at a collision were 4.2 decades off, too high in 8, which misses, and is no better than guessing one value for all (rev-vdW-DF2 was 4.0 decades off, too high in 8, and misses). About half of those references are our estimates from the dose that saturates a face, whereas the calculation is for its best site. The 12 chances that H₂ or CH₄ reacts at a collision with a metal were 1.6 decades off, too high in 12, which passes (rev-vdW-DF2 was 1.0 decades off, too high in 10, and passes). The 43 full layers' densities were 27% off, which misses. On metals the outcome was right for 42 of 43 molecules that react on heating, and 18 of 27 that leave whole, which misses. Another 5 of its slowest cases hadn't ended. No rate was checked for a precursor of Mo, Ru or Hf, on a native oxide, or for any precursor on a layer. The SiO₂ slab isn't in its lowest form. The values here count from the slab as it was prepared, unless they say otherwise.", "definitions": "Energies are electronic ones, in eV, with no zero-point term. A binding energy, a top and a reaction energy count from the surface and the molecule apart, and are negative where they lie lower. A reaction's top is its highest saddle, or what stands in for one, and its products may lie higher still. Its barrier is that top above the whole molecule's bound state, as it's given. No barrier was searched between that state and the gas or a path's start, so the desorption barrier is taken as the binding's size. A reaction's values are those of the site where its path was followed, and its product may lie lower at another. A table of the fastest reaction's rates takes each method's own fastest at each temperature. But on a layer each reaction's way in from the gas was followed too, and gives the top where it's the harder step. A layer's loss counts from the intact layer, with any co-reactant apart. It's that of one of the better-held molecules, so a weaker one may go sooner, and the last ones later. A method that has no value for it is given r²SCAN+rVV10's in the fates. Those and the uptakes are a freshly dosed layer's, before any co-reactant. A star marks what is bound to the surface, and ·H a molecule or ligand that has taken up a hydrogen.", "rates": {"about": "Rates are by transition-state theory, from each named method's energies on r²SCAN+rVV10's structures, with a value for each temperature. The spread is the range of the methods' logarithms. rev-vdW-DF2 and optB88-vdW are close kin, so their agreement shows little. Gases are ideal, with their translation, rigid rotation, symmetry number and spin. Calculated vibrations are r²SCAN+rVV10's harmonic ones, of the whole molecule and of the surface's light atoms that it engages. A small imaginary one counts as real, and any under 50 cm⁻¹ is raised to that. Vibrations from the clean face are r²SCAN+rVV10's harmonic ones for the same sort of state without the inhibitor, so they leave out any entropy that crowding takes. Estimated vibrations come from a rule of ours, which turns a gas's rigid motions into soft vibrations and is fitted to calculated ones, so their prefactors are only typical ones. On 919 calculated states, most of them outside that fit, it misses the free energy's thermal part by 12% on average (about 13-fold in a rate at 280 °C), and by far more with bulky ligands, so it's shifted to match a like calculated state where there is one. Every site is taken to cover 0.2 nm², to match the calculated one, to ignore its neighbours and to trap each molecule that strikes it while it's empty. Desorption follows from that by detailed balance. “At once” marks a constant over kT/h, about 10¹³ s⁻¹, where this theory fails and no spread is given. A reaction's rate is how fast an unreacted site is converted for good, if that were its only reaction. A product can fall back until its by-product leaves, or until a further step uses it up, which is assumed to take a second. Only the time that a site spends unreacted is counted, so a rate can exceed that step's. A layer's group that leaves as a molecule counts as lost only once it's in the gas. An H atom that splits off an arriving molecule on a metal is assumed not to return. The rate includes the wait for a molecule, so it can't exceed the collisions, and methods that all reach that limit may still differ on the barrier. Tunnelling, other conformers and a weakly bound molecule's free gliding are left out, so the spread isn't the whole error. These are single steps on an ideal face, and not rates of growth.", "celsius": [150, 250, 350], "pressures_Pa": {"precursor": 10, "inhibitor": 100, "co-reactant": 100}}, "surfaces": {"Pt(111)": {"is": "bare Pt(111)", "work_function_eV": {"r²SCAN+rVV10": 5.82}}, "SiO₂": {"is": "amorphous SiO₂ with 4.1 OH per nm²", "note": "This is one patch of 1.5 nm² of one glass, whose sites differ from each other and from other patches'. It has strained small rings, and hollows about 5 Å deep.", "slab's_band_edges_from_the_vacuum_eV": {"r²SCAN+rVV10": {"highest_filled": -8.15, "lowest_empty": -1.93}, "HSE06-D3(BJ)": {"highest_filled": -9.09, "lowest_empty": -1.75}}}}, "precursor_on_the_clean_surfaces": {"Pt(111)": {"doubts": ["Some of these results are doubtful; see the notes after them."], "whole_molecule": {"held_by": "4 bonds between its Hf and the face's Pt and 3 bonds between its Cl and the face's Pt", "shortest_distances_Å": {"its Hf to the face's Pt": 2.53, "its Cl to the face's Pt": 2.42}, "its_most_stretched_bond": "Hf–Cl, by 9%", "bader_charge_of_the_bound_molecule_e": 0.16, "binding_energy_eV": {"r²SCAN+rVV10": -2.01, "rev-vdW-DF2": -1.49, "optB88-vdW": -1.52, "spread": "0.52 eV (26%)"}, "vibrations": "calculated", "desorption": {"log10_prefactor_per_second_at_250_C": 17.1, "log10_rate_constant_per_second": {"r²SCAN+rVV10": [-5.6, -1.2, 1.7], "rev-vdW-DF2": [0.6, 3.7, 5.9], "optB88-vdW": [0.3, 3.5, 5.7], "spread": [6.2, 4.9, 4.2]}}}, "fastest_reaction_by_r²SCAN+rVV10_at_250_C": {"equation": "HfCl₄ → HfCl₃* + Cl*", "doubts": ["Some of these results are doubtful; see the notes after them."], "sort": "scission of its Hf–Cl bond", "lengths_at_its_top_Å": {"Hf–Cl, parting": 3.19}, "bader_charge_of_the_gas's_atoms_at_its_end_e": 0.2, "reaction_energy_eV": {"r²SCAN+rVV10": -1.99, "rev-vdW-DF2": -1.45, "optB88-vdW": -1.47, "spread": "0.54 eV (27%)"}, "vibrations": "calculated", "log10_prefactor_per_second_at_250_C": 13.0, "notes_on_the_results": {"doubts": ["By r²SCAN+rVV10 at 250 °C its product mostly falls back, so its rate rests on the assumed further step, and would be higher if that is quicker, as when its parts move apart on the metal or one of them desorbs."]}}, "notes_on_the_results": {"doubts": ["The program warned of the electronic state or energy of the bound molecule (unconfirmed nonmagnetic state)."]}}, "SiO₂": {"whole_molecule": {"held_by": "2 bonds between its Hf and the face's O and 2 hydrogen bonds between its Cl and the face's H", "shortest_distances_Å": {"its Hf to the face's O": 2.32, "its Cl to the face's H": 2.36}, "its_most_stretched_bond": "Hf–Cl, by 6%", "bader_charge_of_the_bound_molecule_e": -0.04, "binding_energy_eV": {"r²SCAN+rVV10": -1.32, "rev-vdW-DF2": -1.03, "optB88-vdW": -1.28, "HSE06-D3(BJ)": -1.36, "ωB97M-V": -1.44, "spread": "0.41 eV (31%)"}, "vibrations": "calculated", "desorption": {"log10_prefactor_per_second_at_250_C": 17.4, "log10_rate_constant_per_second": {"r²SCAN+rVV10": [3.0, 5.7, 7.6], "rev-vdW-DF2": [6.4, 8.5, 9.9], "optB88-vdW": [3.5, 6.2, 8.0], "HSE06-D3(BJ)": [2.5, 5.4, 7.3], "ωB97M-V": [1.6, 4.6, 6.7], "spread": [4.8, 3.9, 3.2]}}}, "fastest_reaction_by_r²SCAN+rVV10_at_250_C": {"equation": "O–H* + HfCl₄ → O–HfCl₃* + HCl", "sort": "exchange of its Cl with the face's O–H", "lengths_at_its_top_Å": {"O–H, parting": 1.39, "H–Cl, forming": 1.43, "Hf–O, forming": 2.1}, "reaction_energy_with_the_by_product_in_the_gas_eV": {"r²SCAN+rVV10": -0.56, "rev-vdW-DF2": -0.43, "optB88-vdW": -0.59, "HSE06-D3(BJ)": -0.66, "ωB97M-V": -0.67, "spread": "0.24 eV (43%)"}, "desorption_barrier_of_the_by_product_eV": {"r²SCAN+rVV10": 0.5, "rev-vdW-DF2": 0.4, "optB88-vdW": 0.49, "HSE06-D3(BJ)": 0.43, "ωB97M-V": 0.49, "spread": "0.10 eV (20%)"}, "vibrations": "calculated", "log10_prefactor_per_second_at_250_C": 12.5}}}, "inhibitor_on_the_clean_surfaces": {"Pt(111)": {"doubts": ["Some of these results are doubtful; see the notes after them."], "whole_molecule": {"held_by": "1 bond between its O and the face's Pt", "shortest_distances_Å": {"its O to the face's Pt": 2.14}, "its_most_stretched_bond": "O–H, by 3%", "bader_charge_of_the_bound_molecule_e": 0.08, "binding_energy_eV": {"r²SCAN+rVV10": -1.63, "rev-vdW-DF2": -1.27, "optB88-vdW": -1.41, "spread": "0.36 eV (22%)"}, "vibrations": "calculated", "desorption": {"log10_prefactor_per_second_at_250_C": 19.1, "log10_rate_constant_per_second": {"r²SCAN+rVV10": [-0.1, 3.6, 6.1], "rev-vdW-DF2": [4.2, 7.1, 9.0], "optB88-vdW": [2.5, 5.7, 7.9], "spread": [4.3, 3.5, 2.9]}}}, "fastest_reaction_by_r²SCAN+rVV10_at_250_C": {"equation": "BuPO₃H₂ → O₂P(OH)Bu* + H*, by O–H scission", "doubts": ["Some of these results are doubtful; see the notes after them."], "sort": "scission of its O–H bond", "lengths_at_its_top_Å": {"O–H, parting": 1.47}, "bader_charge_of_the_gas's_atoms_at_its_end_e": -0.42, "reaction_energy_eV": {"r²SCAN+rVV10": -1.57, "rev-vdW-DF2": -1.06, "optB88-vdW": -1.2, "spread": "0.51 eV (32%)"}, "vibrations": "calculated", "log10_prefactor_per_second_at_250_C": 12.8, "notes_on_the_results": {"doubts": ["By r²SCAN+rVV10 at 250 °C its H could return within a second, so its rate holds only if that H is carried off."]}}, "other_reactions": [{"equation": "BuPO₃H₂ → C₄H₁₀O₃P* + H*, by C–H scission", "r²SCAN+rVV10": {"reaction_energy_eV": -1.65}}], "notes_on_the_results": {"doubts": ["The program warned of the electronic state or energy of the bound molecule (unconfirmed nonmagnetic state)."]}}, "SiO₂": {"whole_molecule": {"held_by": "2 hydrogen bonds between its O and the face's H and 2 hydrogen bonds between its H and the face's O", "shortest_distances_Å": {"its O to the face's H": 1.61, "its H to the face's O": 1.77}, "bader_charge_of_the_bound_molecule_e": 0.02, "binding_energy_eV": {"r²SCAN+rVV10": -1.62, "rev-vdW-DF2": -1.52, "optB88-vdW": -1.73, "HSE06-D3(BJ)": -1.7, "ωB97M-V": -1.57, "spread": "0.21 eV (13%)"}, "vibrations": "calculated", "desorption": {"log10_prefactor_per_second_at_250_C": 20.7, "log10_rate_constant_per_second": {"r²SCAN+rVV10": [2.3, 5.8, 8.2], "rev-vdW-DF2": [3.5, 6.8, 9.0], "optB88-vdW": [1.0, 4.8, 7.3], "HSE06-D3(BJ)": [1.3, 5.0, 7.5], "ωB97M-V": [2.9, 6.3, 8.6], "spread": [2.5, 2.0, 1.7]}}}, "fastest_reaction_by_r²SCAN+rVV10_at_250_C": {"equation": "OH* + BuPO₃H₂ → O₂P(OH)Bu* + H₂O", "sort": "condensation of its O–H with the face's O–H group", "lengths_at_its_top_Å": {"O–H, parting": 1.57, "Si–O, parting": 2.0, "H–O, forming": 1.0, "Si–O, forming": 1.71}, "reaction_energy_with_the_by_product_in_the_gas_eV": {"r²SCAN+rVV10": -0.85, "rev-vdW-DF2": -0.8, "optB88-vdW": -0.96, "HSE06-D3(BJ)": -0.97, "ωB97M-V": -0.88, "spread": "0.17 eV (20%)"}, "the_same_with_the_product_settled_to_a_lower_form_which_the_rates_do_not_use_eV": {"r²SCAN+rVV10": -1.06, "rev-vdW-DF2": -1.01, "optB88-vdW": -1.19, "HSE06-D3(BJ)": -1.18, "ωB97M-V": -1.04, "spread": "0.18 eV (17%)"}, "desorption_barrier_of_the_by_product_eV": {"r²SCAN+rVV10": 0.46, "rev-vdW-DF2": 0.36, "optB88-vdW": 0.41, "HSE06-D3(BJ)": 0.38, "ωB97M-V": 0.41, "spread": "0.10 eV (22%)"}, "vibrations": "calculated", "log10_prefactor_per_second_at_250_C": 12.1}, "other_reactions": [{"equation": "BuPO₃H₂ → O₂P(OH)Bu* + H*, by O–H scission, opening one of the face's Si–O bonds", "doubts": ["Some of these results are doubtful; see the notes after them."], "r²SCAN+rVV10": {"reaction_energy_eV": -1.45}, "notes_on_the_results": {"doubts": ["At 250 °C its product mostly falls back.", "Its top has no imaginary vibration among the atoms that were moved, so it's very flat, or needs more of the face to move.", "Its reaction energy is that of a lower form of the product, to which no way was calculated."]}}]}}, "inhibitor_layers": {"Pt(111)": {"form": "a layer of PC₄H₁₀O₃ from BuPO₃H₂, held by C–Pt bonds (BuPO₃H₂ → PC₄H₁₀O₃* + ½ H₂)", "molecules_in_the_cell": 8, "molecules_per_nm2": 4.8, "height_Å": 7.8, "bonds_to_the_face": {"C–Pt": {"for_each_molecule": 1.0, "mean_Å": 2.07}}, "share_of_the_face_hidden_from_above": 1.0, "widest_opening_from_above_Å": 0.2, "widest_opening_with_one_missing_Å": 1.4, "energy_of_adding_the_first_eV": {"r²SCAN+rVV10": -1.19, "rev-vdW-DF2": -0.79, "optB88-vdW": -0.89, "spread": "0.40 eV (34%)"}, "loss_by_heat": {"equation": "C₄H₁₀O₃P* → C₄H₉O₃P + H*", "doubts": ["An acid's layer on a metal may also decompose by P–O or C–H scission, which wasn't searched, and so may go far sooner than this."], "note": "In r²SCAN+rVV10 its top is crossed far faster than this, and the rate is set by the escape of what leaves.", "reaction_energy_with_the_by_product_adsorbed_eV": {"r²SCAN+rVV10": 0.5, "rev-vdW-DF2": 0.57, "optB88-vdW": 0.62, "spread": "0.12 eV (24%)"}, "reaction_energy_with_the_by_product_in_the_gas_eV": {"r²SCAN+rVV10": 3.19, "rev-vdW-DF2": 2.91, "optB88-vdW": 3.23, "spread": "0.32 eV (10%)"}, "vibrations": "calculated"}, "loss_by_H₂O": {"equation": "C₄H₁₀O₃P* + H₂O → BuPO₃H₂ + OH*", "doubts": ["Some of these results are doubtful; see the notes after them."], "note": "In r²SCAN+rVV10 its top is crossed far faster than this, and the rate is set by the escape of what leaves.", "reaction_energy_with_the_by_product_adsorbed_eV": {"rev-vdW-DF2": 0.74, "optB88-vdW": 0.64}, "vibrations": "calculated", "notes_on_the_results": {"doubts": ["A stretch of its way has no located saddle, and a higher one may lie there."]}}}, "SiO₂": {"form": "a layer of PC₄H₁₀O₃ from BuPO₃H₂, held by O–Si bonds, in place of some of the face's OH (BuPO₃H₂ + OH* → PC₄H₁₀O₃* + H₂O)", "molecules_in_the_cell": 5, "molecules_per_nm2": 3.4, "height_Å": 6.0, "bonds_to_the_face": {"O–Si": {"for_each_molecule": 1.0, "mean_Å": 1.62}}, "hydrogen_bonds": {"the face's O–H to its O": {"for_each_molecule": 0.2, "mean_Å": 1.59}, "its O–H to the face's O": {"for_each_molecule": 0.2, "mean_Å": 1.89}}, "share_of_the_face_hidden_from_above": 0.88, "widest_opening_from_above_Å": 2.2, "widest_opening_with_one_missing_Å": 2.9, "face's_protons_left_in_the_cell": {"O–H": 1}, "energy_of_adding_the_first_eV": {"r²SCAN+rVV10": -1.03, "rev-vdW-DF2": -1.0, "optB88-vdW": -1.17, "HSE06-D3(BJ)": -1.16, "ωB97M-V": -1.01, "spread": "0.17 eV (17%)"}, "loss_by_heat": {"equation": "C₄H₁₀O₃P* + H* → BuPO₃H₂", "doubts": ["Some of these results are doubtful; see the notes after them."], "note": "In r²SCAN+rVV10 its top is crossed far faster than this, and the rate is set by the escape of what leaves.", "reaction_energy_with_the_by_product_in_the_gas_eV": {"r²SCAN+rVV10": 3.76, "rev-vdW-DF2": 3.46, "optB88-vdW": 3.73, "HSE06-D3(BJ)": 3.72, "ωB97M-V": 3.72, "spread": "0.30 eV (8%)"}, "vibrations": "calculated", "notes_on_the_results": {"doubts": ["The layer is crowded, in that its weakest molecule gains 0.4 eV less than a lone one in r²SCAN+rVV10. Any one molecule's loss can relieve that, so a fast loss may only thin the layer.", "At the end of the path of C₄H₁₀O₃P* + H* → BuPO₃H₂, what should leave has given a proton away, and is still bonded to the face's Si. So that state isn't the equation's products, and no energy is given for those on the surface."]}}, "loss_by_H₂O": {"equation": "C₄H₁₀O₃P* + H₂O → BuPO₃H₂ + OH*", "doubts": ["Some of these results are doubtful; see the notes after them."], "vibrations": "calculated", "notes_on_the_results": {"doubts": ["One of its bonds parts where no saddle was located, so its saddle is that of another stage.", "The layer is crowded, in that its weakest molecule gains 0.4 eV less than a lone one in r²SCAN+rVV10. Any one molecule's loss can relieve that, so a fast loss may only thin the layer."]}}}}, "precursor_on_a_full_layer": {"Pt(111)": {"cell": "1.67 nm², with 244 atoms in the slab and its layer, 2×2 k-points and a cutoff of 570 eV", "doubts": ["Some of these results are doubtful; see the notes after them."], "whole_molecule": {"held_by": "bonding of its Hf to an inhibitor's O and hydrogen bonding of its Cl to an inhibitor's H", "shortest_distances_Å": {"its Cl to an inhibitor's H": 2.21, "its Hf to an inhibitor's O": 2.24}, "height_of_its_Hf_above_the_undisturbed_layer's_highest_heavy_atom_Å": 1.8, "bader_charge_of_the_bound_molecule_e": -0.02, "binding_energy_eV": {"r²SCAN+rVV10": -0.97, "rev-vdW-DF2": -0.72, "optB88-vdW": -0.95, "spread": "0.25 eV (26%)"}, "vibrations": "estimated", "desorption": {"log10_prefactor_per_second_at_250_C": 17.2, "log10_rate_constant_per_second": {"r²SCAN+rVV10": [6.3, 8.4, 9.8], "rev-vdW-DF2": [9.4, 10.9, 11.9], "optB88-vdW": [6.6, 8.7, 10.0], "spread": [3.1, 2.5, 2.1]}}}, "notes_on_the_results": {"doubts": ["A proton of the surface has already moved in the bound state, from which no path was searched, so a barrier from it is an upper limit, and a rate that waits on it a lower one.", "Other bonds changed too, or an inhibitor was pushed up, and the energies include that."]}}, "SiO₂": {"doubts": ["Some of these results are doubtful; see the notes after them."], "whole_molecule": {"held_by": "bonding of its Hf to an inhibitor's O and hydrogen bonding of its Cl to an inhibitor's H", "shortest_distances_Å": {"its Cl to an inhibitor's H": 2.11, "its Hf to an inhibitor's O": 2.06}, "height_of_its_Hf_above_the_undisturbed_layer's_highest_heavy_atom_Å": -3.4, "bader_charge_of_the_bound_molecule_e": -0.12, "binding_energy_eV": {"r²SCAN+rVV10": -2.01, "rev-vdW-DF2": -1.62, "optB88-vdW": -1.96, "HSE06-D3(BJ)": -2.02, "ωB97M-V": -2.24, "spread": "0.62 eV (31%)"}, "vibrations": "estimated", "desorption": {"log10_prefactor_per_second_at_250_C": 17.2, "log10_rate_constant_per_second": {"r²SCAN+rVV10": [-6.1, -1.7, 1.4], "rev-vdW-DF2": [-1.5, 2.1, 4.5], "optB88-vdW": [-5.5, -1.2, 1.8], "HSE06-D3(BJ)": [-6.2, -1.7, 1.3], "ωB97M-V": [-8.8, -3.8, -0.5], "spread": [7.3, 5.9, 5.0]}}}, "other_reactions": [{"equation": "O–H* + HfCl₄ → O–HfCl₃* + HCl", "doubts": ["Some of these results are doubtful; see the notes after them."], "r²SCAN+rVV10": {"reaction_energy_with_the_by_product_in_the_gas_eV": -0.07}, "notes_on_the_results": {"doubts": ["Its saddle wasn't followed down to the reactants and the products.", "In DFT its products didn't keep the equation's bonds while they lay together on the surface, so only their energy apart is given.", "Other bonds changed too, or an inhibitor was pushed up, and the energies include that."]}}], "notes_on_the_results": {"doubts": ["A proton of the surface has already moved in the bound state, from which no path was searched, so a barrier from it is an upper limit, and a rate that waits on it a lower one.", "Other bonds changed too, or an inhibitor was pushed up, and the energies include that."]}}}, "precursor_on_a_layer_with_one_molecule_missing": {"Pt(111)": {"cell": "1.67 nm², with 226 atoms in the slab and its layer, 2×2 k-points and a cutoff of 570 eV", "doubts": ["Some of these results are doubtful; see the notes after them."], "not_searched": ["No further reaction was searched, since in the learned potential the precursor reacts freely with the face itself."], "whole_molecule": {"held_by": "bonding of its Hf to an inhibitor's O and hydrogen bonding of its Cl to an inhibitor's H", "shortest_distances_Å": {"its Cl to an inhibitor's H": 2.14, "its Hf to an inhibitor's O": 2.0}, "height_of_its_Hf_above_the_undisturbed_layer's_highest_heavy_atom_Å": -1.3, "bader_charge_of_the_bound_molecule_e": -0.17, "binding_energy_eV": {"r²SCAN+rVV10": -2.55, "rev-vdW-DF2": -2.0, "optB88-vdW": -2.34, "spread": "0.55 eV (22%)"}, "vibrations": "estimated", "desorption": {"log10_prefactor_per_second_at_250_C": 17.2, "log10_rate_constant_per_second": {"r²SCAN+rVV10": [-13.0, -7.2, -3.3], "rev-vdW-DF2": [-6.4, -1.9, 1.1], "optB88-vdW": [-10.5, -5.2, -1.6], "spread": [6.6, 5.3, 4.4]}}}, "fastest_reaction_by_r²SCAN+rVV10_at_250_C": {"equation": "HfCl₄ → HfCl₃* + Cl*", "doubts": ["Some of these results are doubtful; see the notes after them."], "sort": "scission of its Hf–Cl bond", "lengths_at_its_top_Å": {"Hf–Cl, parting": 3.48}, "reaction_energy_eV": {"r²SCAN+rVV10": -2.38, "rev-vdW-DF2": -1.78, "optB88-vdW": -2.05, "spread": "0.60 eV (25%)"}, "vibrations": "from the clean face and estimated", "log10_prefactor_per_second_at_250_C": 13.1, "notes_on_the_results": {"doubts": ["By r²SCAN+rVV10 at 250 °C its product mostly falls back, so its rate rests on the assumed further step, and would be higher if that is quicker, as when its parts move apart on the metal or one of them desorbs.", "Its saddle wasn't followed down to the reactants and the products.", "The search met a form of the layer that lies 0.32 eV below the one that it was given, and its energies count from that.", "Other bonds changed too, or an inhibitor was pushed up, and the energies include that."]}}, "notes_on_the_results": {"doubts": ["A proton of the surface has already moved in the bound state, from which no path was searched, so a barrier from it is an upper limit, and a rate that waits on it a lower one.", "The search met a form of the layer that lies 0.32 eV below the one that it was given, and its energies count from that.", "Other bonds changed too, or an inhibitor was pushed up, and the energies include that."]}}, "SiO₂": {"whole_molecule": {"held_by": "bonding of its Hf to an inhibitor's O, hydrogen bonding of its Cl to an inhibitor's H and hydrogen bonding of its Cl to the face's H", "shortest_distances_Å": {"its Cl to an inhibitor's H": 2.13, "its Hf to an inhibitor's O": 2.1}, "height_of_its_Hf_above_the_undisturbed_layer's_highest_heavy_atom_Å": -3.0, "bader_charge_of_the_bound_molecule_e": -0.1, "binding_energy_eV": {"r²SCAN+rVV10": -2.31, "rev-vdW-DF2": -1.99, "optB88-vdW": -2.47, "HSE06-D3(BJ)": -2.4, "ωB97M-V": -2.63, "spread": "0.64 eV (28%)"}, "vibrations": "estimated", "desorption": {"log10_prefactor_per_second_at_250_C": 18.0, "log10_rate_constant_per_second": {"r²SCAN+rVV10": [-9.6, -4.3, -0.8], "rev-vdW-DF2": [-5.8, -1.3, 1.8], "optB88-vdW": [-11.6, -5.9, -2.1], "HSE06-D3(BJ)": [-10.7, -5.2, -1.5], "ωB97M-V": [-13.4, -7.4, -3.3], "spread": [7.6, 6.1, 5.1]}}}, "other_reactions": [{"equation": "O–H* + HfCl₄ → O–HfCl₃* + HCl", "r²SCAN+rVV10": {"reaction_energy_with_the_by_product_in_the_gas_eV": -0.95}}]}}, "comparison": {"about": "These are calculated steps on ideal slabs, and no forecast of whether or where a film grows, even where the methods agree. A rule that we built on such steps called 22 of 50 published cases of selective deposition rightly (44%), where always saying “no selectivity” gets 25. What follows comes from the same states as the rates above. The precursor's uptake is how often an empty site gains it for at least a second. Where the bound molecule stays that long, every collision is assumed to count, less any that a calculated saddle before that state turns back. Otherwise it's the collisions times the chance of its likeliest reaction that leaves its central atom there. It has a range where a product can fall back or carry that atom off, or where the whole molecule, if it ignored its neighbours, would fill most sites but leaves within a second, as the further step that uses that state up takes a second or no time. Where r²SCAN+rVV10 has a by-product leave within that second, its calculated exit is the further step, and gives no range. By our own criterion the inhibitor stays where a lone molecule takes the layer's form within 100 s at 100 Pa, and then can't return to the gas within a second. A form that loses an H to a metal, or an acidic one to a bare metallic nitride's N or a metal's adsorbed O (whose hop to the metal is assumed), stays instead unless it's over 0.2 eV uphill in free energy, with that H adsorbed or gone as H₂ at 0.1 Pa, and always where we lack the H's energy. The layer is then taken to be complete, unless heat removes one of its molecules, or takes one over the top of a scission on a metal (other than a β hydrogen's), within a second, which may only thin it, and the precursor then has no rate. Nor has it where a form that wouldn't last crosses such a top, or loses one of two fragments other than H, sooner than it returns to the gas. Otherwise, where no form stays the surface is taken to be clean, though a few molecules may still break there, and where only another form does, whose layer wasn't calculated, the precursor has no rate. A layer is full by our own cut-off on what a further molecule gains, and a missing molecule's site is as it was before the inhibitor came. Further bonds, cross-links and reactions of a molecule's leftover ligands are left out, and only a few sorts of loss were searched. A form that has given off a by-product is assumed not to return, though on a hydroxylated oxide it might, by taking a neighbouring OH's proton.", "the_inhibitor's_fate": {"Pt(111)": {"note": "These leave out a possible way of decomposing, which wasn't searched.", "r²SCAN+rVV10": ["stays", "stays", "stays"], "rev-vdW-DF2": ["stays", "stays", "has no known fate (its layer's energies and a lone molecule's disagree)"], "optB88-vdW": ["stays", "stays", "stays"]}, "SiO₂": {"r²SCAN+rVV10": ["stays", "stays", "stays"], "rev-vdW-DF2": ["stays", "stays", "stays"], "optB88-vdW": ["stays", "stays", "stays"], "HSE06-D3(BJ)": ["stays", "stays", "stays"], "ωB97M-V": ["stays", "stays", "stays"]}}, "log10_of_the_precursor's_uptake_on_Pt(111)_over_that_on_SiO₂": {"without the inhibitor": {"r²SCAN+rVV10": [0.0, 0.0, -0.9], "rev-vdW-DF2": [-0.3, "-2.8 to 0.4", "-4.3 to 1.0"], "optB88-vdW": [-0.3, "-3.1 to 0.0", "-5.1 to 0.1"], "spread": [0.3, 3.1, 4.2]}}, "at_250_C": {"the inhibitor": "By r²SCAN+rVV10, on Pt(111) the inhibitor stays, and on SiO₂ it stays. On Pt(111) the layer's form lasts only if the H that it loses is carried off. On Pt(111) the layer's form comes from scission of one of its C–H bonds, but a lone molecule mostly reacts by scission of its O–H bond, from which no way to that form was calculated. On Pt(111) the layer may decompose far sooner than calculated, by a scission that wasn't searched.", "without the inhibitor": "By r²SCAN+rVV10, on Pt(111) the precursor binds by 2.0 eV and stays, and is assumed to be taken up at every collision, which is an upper limit, as any barrier on its way in is left out. On SiO₂ the precursor is taken up by reacting (O–H* + HfCl₄ → O–HfCl₃* + HCl), at about 10^4 s⁻¹. Its calculated uptake is within tenfold on the two by r²SCAN+rVV10, but left undecided between the two by rev-vdW-DF2 and optB88-vdW. It's over 1 s⁻¹ on both by all 3 methods."}}, "run_times": {"about": "Measured hours of all the calculations that this pair draws on, most of which other records share. A card is a GPU.", "programs": ["dft", "dft", "PET-MAD-S 1.6.0", "dft-python", "simple-dftd3 1.7"], "r²SCAN+rVV10": {"core_hours": 3166.68}, "rev-vdW-DF2": {"core_hours": 438.63}, "optB88-vdW": {"core_hours": 386.31}, "HSE06-D3(BJ)": {"core_hours": 2.61, "card_hours": 0.23}, "ωB97M-V": {"core_hours": 3.66, "card_hours": 0.49}, "searches, and other runs": {"core_hours": 1264.94, "card_hours": 0.28}}}